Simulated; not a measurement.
{"title": "Dissociative adsorption, on bare cubic TaN(100), distorted: BH₃ monomer dissociates at its bond to H", "sort": "dissociative adsorption", "process": "Steps of this sort occur in chemical vapour and atomic layer deposition. These molecules and this surface are one of many combinations that were calculated for comparison, and need not be a working process.", "equation": "BH₃ → BH₂* + H*", "notation": "A star marks what is bound to the surface. BH₃ arrives as a monomer. Such compounds can form dimers or chains, and the energies leave out what it takes to part those.", "surface": "bare cubic TaN(100), distorted", "molecules": ["BH₃, borane"], "series": [{"series": "on several surfaces: BH₃ monomer dissociates at its bond to H", "what_changes": "the surface", "here": "bare cubic TaN(100), distorted"}, {"series": "on bare cubic TaN(100), distorted: BL₃ dissociates at its bond to L", "what_changes": "the ligand L", "here": "H (monomer)"}], "method": {"slab": "The slab was cut from the bulk crystal, with 3 atomic layers. The lowest is held at the bulk's places. The best arrangements from annealing with the learned potential PET-MAD-S were at most 0.01 eV lower in DFT. The cell has r²SCAN+rVV10's own lattice constants. Real cubic TaN has vacancies. This perfect, thin slab distorts, which lifts one top N in four and lowers the energy by about 0.17 eV for each top Ta. That pattern is this cell's, not a measured one, and an adsorbate can change it. For this record DFT relaxed all but the 32 held atoms of the slab's 96 (Ta₄₈N₄₈), in a periodic cell of 12.41 by 12.41 Å at 90° (1.54 nm²) that is 20 Å high.", "dft": "Plane-wave PAW DFT in our DFT code, with a cutoff of 510 eV (around which the plane waves fade out), a 3×3 mesh of k-points centred on Γ, Gaussian smearing of 0.2 eV and a dipole correction. Each gas is one molecule in a box, at the same cutoff. Structures were converged on r²SCAN+rVV10's own forces, to 0.03 eV/Å unless a doubt says otherwise, by our optimiser, in which a learned potential only chooses the next point. Each energy is then a single point with a search for lower electronic states, magnetic ones included. The values in rev-vdW-DF2 and RPBE are such single points on r²SCAN+rVV10's structures, and not those methods' own minima or saddles. RPBE has no dispersion term, so can put a state that dispersion binds, as it does a large adsorbed molecule, far too high.", "search": "Paths were searched with the potential PET-MAD (PET-MAD-S 1.6, learned from r²SCAN without spin), with D3(BJ) added. From 16 choices of reacting atoms it relaxed 242 poses with the bonds half made, tried to climb from 40 of them to saddles, and drove the bonds from 20 other starts, and found 30 paths, repeats included. The choices were of these sorts: with the molecule's B brought to an N atom bonded to five Ta, and its H to a Ta atom bonded to five N; over one Ta atom; with the molecule's B brought to a Ta atom bonded to five N, and its H to a Ta atom bonded to five N. A second learned potential made 148 further searches for saddles and relaxed 200 poses of the adsorbed gas. The path that is given began as the second potential's proposal. 9 of the lowest paths were then tried in DFT. The record gives one that runs downhill from the gas if there is one, and otherwise the lowest, preferring those without side reactions. Each saddle has a negative curvature in DFT, and was followed down on both sides. A lower path, or another reaction altogether, may exist. Any barrier between the gas and the path's start wasn't searched for in DFT.", "zero_point_terms": "They are harmonic, from the vibrations of 14 atoms at and around the reacting bonds, with all the others held. Each is for r²SCAN+rVV10's own states, and needn't suit a method whose value is between others.", "warnings": "The optimiser's points go through the program's interface for dynamics, which can warn of a trajectory's energy whenever the search jumps to an unrelated structure. A real change of electronic state at a given structure shows against its single point, and is then listed as a doubt."}, "known_errors": ["This sort of step missed our check against measurements. Against 10 barriers from the gas to the dissociation of H₂, CH₄ and NH₃ on elemental metals, derived from experiments, r²SCAN+rVV10 was off by 0.34 eV on average (55% of their mean size), and too low in 9. Of 24 differences over 0.3 eV between those cases, r²SCAN+rVV10 had the right sign in 24, and was off by 0.26 eV (35%) on average. Most of the references are for a rigid face, where ours relaxes. That of H₂ on Ru is on the way in from the gas, where ours is a later saddle. No precursor was checked.", "In 97 random steps of this kind, searched with one potential, a second search with twice the tries found a path more than 0.1 eV lower, or one with no barrier, in 16, where barriers averaged 0.9 eV. Three slower ones hadn't ended, and neither search can find a mechanism that wasn't among its routes.", "On our structures, mostly of non-metals, VASP's single points repeated 133 of r²SCAN+rVV10's barriers to 0.008 eV on average (1% of their mean size), and 159 reaction energies to 0.012 eV (1%). A finer k-mesh moved such values by under 0.01 eV on average (under 1%), and by 0.17 eV at most.", "This face's energies depend on the slab's thickness. Molecules and reactions weren't tested so. ", "Energies are electronic ones, extrapolated to no smearing, with no zero-point, thermal or entropy terms and no spin–orbit coupling. They hold for this slab and coverage, and the slab's size wasn't varied for this case."], "doubts": ["Some of these results are doubtful; see the notes after them."], "reacting_bonds": {"site_and_mechanism": "with the molecule's B brought to a Ta atom bonded to five N, and its H to a Ta atom bonded to five N", "bonds_to_break": ["B97–H98"], "pairs_that_the_search_drew_together": ["B97–Ta74", "H98–Ta73"]}, "outcome": "One saddle was found on the path.", "values": [{"quantity": "barrier", "definition": "The energy of the saddle less that of the path's start.", "eV": {"r²SCAN+rVV10": 0.8, "rev-vdW-DF2": 0.84, "RPBE": 0.76}, "agreement": "The slab's 2 methods with dispersion span 0.04 eV, or 5% of r²SCAN+rVV10's value.", "zero_point_term_to_add_eV": {"r²SCAN+rVV10": -0.1}}, {"quantity": "saddle's energy from the gas", "definition": "The energy of the saddle less that of the reactants apart. It's negative where the saddle lies below the gas's level.", "eV": {"r²SCAN+rVV10": -2.06, "rev-vdW-DF2": -1.76, "RPBE": -1.35}, "agreement": "The slab's 2 methods with dispersion agree on the sign, and span 0.30 eV, or 15% of r²SCAN+rVV10's value. RPBE, without dispersion, has the same sign as r²SCAN+rVV10.", "zero_point_term_to_add_eV": {"r²SCAN+rVV10": 0.06}}, {"quantity": "reverse barrier", "definition": "The energy of the saddle less that of the path's end.", "eV": {"r²SCAN+rVV10": 0.01, "rev-vdW-DF2": 0.0, "RPBE": 0.03}, "agreement": "The slab's 2 methods with dispersion span 0.01 eV.", "zero_point_term_to_add_eV": {"r²SCAN+rVV10": -0.02}}, {"quantity": "adsorption energy", "definition": "The energy of the path's start less that of the reactants apart. It's negative where the gas binds, before it reacts. Only places near the reacting sites were searched.", "eV": {"r²SCAN+rVV10": -2.86, "rev-vdW-DF2": -2.6, "RPBE": -2.11}, "agreement": "The slab's 2 methods with dispersion agree on the sign, and span 0.26 eV, or 9% of r²SCAN+rVV10's value. RPBE, without dispersion, has the same sign as r²SCAN+rVV10.", "zero_point_term_to_add_eV": {"r²SCAN+rVV10": 0.17}}, {"quantity": "reaction energy", "definition": "The energy of the path's end less that of the reactants apart. It's negative where the step releases energy. The product is the minimum in which this path ends, and may not be the lowest.", "eV": {"r²SCAN+rVV10": -2.08, "rev-vdW-DF2": -1.77, "RPBE": -1.38}, "agreement": "The slab's 2 methods with dispersion agree on the sign, and span 0.31 eV, or 15% of r²SCAN+rVV10's value. RPBE, without dispersion, has the same sign as r²SCAN+rVV10.", "zero_point_term_to_add_eV": {"r²SCAN+rVV10": 0.09}}, {"quantity": "reaction energy to the lowest product found", "definition": "The same equation's energy, to the lowest product of a separate search over sites and conformers, which a learned potential proposed and DFT relaxed. No path to that product was calculated. This case's series take this value. Its route or site, before it relaxed: with the molecule's B brought to a Ta atom bonded to five N, and its H to a Ta atom bonded to five N. In it Ta74 is bonded to H98, N85, N86, N58, N90, N89 and B97; Ta78 is bonded to H99, N93, N94, N89, N90 and N62; B97 is bonded to H100, H98, N90, Ta75 and Ta74; H99 is bonded to Ta78. It's the lower of the two in r²SCAN+rVV10, but in RPBE the product of the plain reaction energy lies lower.", "eV": {"r²SCAN+rVV10": -2.22, "rev-vdW-DF2": -1.88, "RPBE": -1.23}, "agreement": "The slab's 2 methods with dispersion agree on the sign, and span 0.34 eV, or 15% of r²SCAN+rVV10's value. RPBE, without dispersion, has the same sign as r²SCAN+rVV10."}], "rate_constants": {"about": "log₁₀ of rates in s⁻¹ over one saddle at one site, by harmonic transition-state theory. Each takes its method's energies, and r²SCAN+rVV10's quantum vibrations of the atoms that the zero-point terms cover, with those under 50 cm⁻¹ raised to that. The spread is that of the methods with dispersion. It isn't the whole error, since tunnelling, other paths, anharmonic motion and the other atoms' entropy are left out. None is given where a barrier is too low for the theory, or from a molecule that the method binds by under 3kT. They haven't been checked against measurements, and aren't rates of growth or etching.", "tables": [{"of": "From the path's start over the saddle. The molecule can desorb instead, so this doesn't rank gases by how readily they react.", "rates": [{"celsius": 100, "log10_per_second": {"r²SCAN+rVV10": 3.8, "rev-vdW-DF2": 3.2, "RPBE": 4.3}, "spread_in_decades": 0.6}, {"celsius": 200, "log10_per_second": {"r²SCAN+rVV10": 5.9, "rev-vdW-DF2": 5.4, "RPBE": 6.2}, "spread_in_decades": 0.5}, {"celsius": 300, "log10_per_second": {"r²SCAN+rVV10": 7.2, "rev-vdW-DF2": 6.9, "RPBE": 7.6}, "spread_in_decades": 0.3}, {"celsius": 400, "log10_per_second": {"r²SCAN+rVV10": 8.2, "rev-vdW-DF2": 7.9, "RPBE": 8.5}, "spread_in_decades": 0.3}]}]}, "notes": ["rev-vdW-DF2's values are less sure, since the program warned of the path's start, the saddle and the path's end (density in vacuum).", "In rev-vdW-DF2 the atoms' moments differ much from r²SCAN+rVV10's in the surface before the step, the path's start, the saddle and the path's end.", "RPBE's values are less sure, since the program warned of the path's start, the saddle and the path's end (density in vacuum, unconfirmed state).", "In RPBE the atoms' moments differ much from r²SCAN+rVV10's in the surface before the step, the path's start, the saddle and the path's end."], "states": {"about": "All of these are r²SCAN+rVV10's, unless a key names another method. An atom's number is its place in the cell, and a bonded neighbour is any atom within about 1.3 times the sum of the covalent radii, which at a saddle can be a mere contact. Energies count from the surface before the step, with any arriving gas far away. An imaginary wavenumber is from DFT's curvature along a direction that the optimiser's model gave, so its size is a lower limit. Stiff vibrations are the harmonic ones above 1300 cm⁻¹, of the atoms around the reacting bonds alone. Atoms' moments are Hirshfeld's. Where a molecule has no bound empty level, its LUMO is a state of its box. A d band's centre is taken from 10 eV below the Fermi level to 5 eV above. The dipole is the whole cell's, and is positive where its positive end is on top.", "in_order": [{"state": "the surface before the step", "is": "a minimum", "bonded_neighbours_Å": {"Ta73": "N57 2.12, N92 2.15, N89 2.19, N88 2.20, N85 2.37", "Ta74": "N58 2.12, N90 2.15, N89 2.19, N86 2.20, N85 2.38"}, "bader_charges_e": {"Ta73": 1.82, "Ta74": 1.82}, "moments_muB": {"cell": 0.12, "Ta73": -0.02, "Ta74": -0.01}, "work_function_eV": 3.34, "d_band_centres_from_the_fermi_level_eV": {"Ta73": -0.02, "Ta74": -0.03}, "dipole_e_Å": 0.33}, {"state": "the arriving gas", "is": "a molecule of BH₃", "lengths_Å": {"B97–H98": 1.19}, "stiff_vibrations_per_cm": [2562, 2691, 2692], "bonded_neighbours_Å": {"B97": "H99 1.19, H100 1.19, H98 1.19", "H98": "B97 1.19"}, "bader_charges_e": {"B97": 1.94, "H98": -0.65}, "homo_lumo_gap_eV": {"r²SCAN+rVV10": 6.27}}, {"state": "the path's start", "is": "a minimum", "energy_eV": -2.86, "lengths_Å": {"B97–H98": 1.31, "B97–Ta74": 2.57, "H98–Ta73": 2.01}, "stiff_vibrations_per_cm": [1436, 1459, 1815, 1831, 2539], "bonded_neighbours_Å": {"Ta73": "H98 2.01, N88 2.23, N57 2.23, N85 2.26, N89 2.26, N92 2.36", "Ta74": "H99 2.01, N58 2.23, N86 2.23, N85 2.26, N89 2.26, N90 2.36", "B97": "H100 1.20, H98 1.31, H99 1.31, N85 1.50", "H98": "B97 1.31, Ta73 2.01"}, "bader_charges_e": {"Ta73": 1.73, "Ta74": 1.73, "B97": 1.93, "H98": -0.6, "sum over the atoms from the gas": 0.12}, "moments_muB": {"cell": -0.76, "Ta73": -0.01, "Ta74": -0.01, "B97": 0.0, "H98": 0.0}, "work_function_eV": 3.47, "dipole_e_Å": 0.26, "other_bonds_since_the_reactants": "Ta74–H99 and N85–B97 formed, and Ta42–N85 parted"}, {"state": "the saddle", "is": "a saddle", "energy_eV": -2.06, "lengths_Å": {"B97–H98": 1.94, "B97–Ta74": 2.36, "H98–Ta73": 1.79}, "imaginary_wavenumber_per_cm": 391, "stiff_vibrations_per_cm": [1541, 1635, 1803, 2572], "bonded_neighbours_Å": {"Ta73": "H98 1.79, N89 2.24, N88 2.24, N92 2.26, N57 2.32, B97 2.64", "Ta74": "H99 1.88, N89 2.25, N86 2.27, N58 2.31, N90 2.46, N85 2.47, B97 2.36", "B97": "H100 1.20, H99 1.36, N85 1.46, Ta74 2.36, Ta73 2.64", "H98": "Ta73 1.79"}, "bader_charges_e": {"Ta73": 1.66, "Ta74": 1.62, "B97": 1.55, "H98": -0.42, "sum over the atoms from the gas": -0.06}, "moments_muB": {"cell": -0.11, "Ta73": 0.0, "Ta74": 0.0, "B97": 0.0, "H98": 0.0}, "work_function_eV": 3.63, "dipole_e_Å": 0.1, "other_bonds_since_the_reactants": "Ta74–H99 and N85–B97 formed, and Ta42–N85 and Ta73–N85 parted"}, {"state": "the path's end", "is": "a minimum", "energy_eV": -2.08, "lengths_Å": {"B97–H98": 2.36, "B97–Ta74": 2.31, "H98–Ta73": 1.78}, "stiff_vibrations_per_cm": [1456, 1636, 1788, 2593], "bonded_neighbours_Å": {"Ta73": "H98 1.78, N89 2.22, N92 2.23, N88 2.24, N57 2.39, B97 2.61", "Ta74": "H99 1.88, N89 2.24, N86 2.27, N58 2.32, N90 2.48, N85 2.49, B97 2.31", "B97": "H100 1.19, H99 1.37, N85 1.46, Ta74 2.31, Ta73 2.61", "H98": "Ta73 1.78"}, "bader_charges_e": {"Ta73": 1.69, "Ta74": 1.64, "B97": 1.39, "H98": -0.44, "sum over the atoms from the gas": -0.22}, "moments_muB": {"cell": -1.37, "Ta73": 0.0, "Ta74": 0.0, "B97": 0.0, "H98": 0.0}, "work_function_eV": 3.69, "dipole_e_Å": 0.04, "other_bonds_since_the_reactants": "Ta73–B97, Ta74–H99 and N85–B97 formed, and Ta42–N85 and Ta73–N85 parted"}]}, "structures": {"about": "Positions in Å of the reacting groups and the atoms that hold them, with the vacuum along +z. The slab is periodic in its plane, so two bonded atoms may be printed a cell apart. The minima and saddles are r²SCAN+rVV10's.", "the path's start": "N57 10.92 4.82 8.08; N58 10.92 7.58 8.09; Ta73 10.72 4.77 10.31; Ta74 10.72 7.63 10.31; N85 9.18 6.20 11.14; N86 9.26 9.30 10.55; N88 9.26 3.10 10.55; N89 12.47 6.20 10.31; N90 12.38 9.31 10.34; N92 12.38 3.10 10.34; B97 10.08 6.19 12.35; H98 10.87 5.15 12.27; H99 10.87 7.24 12.28; H100 9.65 6.19 13.47", "the saddle": "N57 10.87 4.80 8.04; N58 10.89 7.59 8.12; Ta73 10.89 4.64 10.36; Ta74 10.66 7.52 10.42; N85 8.68 6.53 11.52; N86 9.26 9.30 10.53; N88 9.25 3.13 10.55; N89 12.49 6.21 10.37; N90 12.37 9.28 10.33; N92 12.45 3.02 10.35; B97 9.91 6.22 12.24; H98 11.00 4.62 12.15; H99 10.76 7.28 12.29; H100 9.88 5.90 13.39", "the path's end": "N57 10.86 4.80 8.05; N58 10.89 7.59 8.14; Ta73 10.93 4.60 10.43; Ta74 10.64 7.49 10.45; N85 8.59 6.59 11.56; N86 9.26 9.29 10.51; N88 9.25 3.13 10.56; N89 12.47 6.20 10.38; N90 12.36 9.27 10.33; N92 12.47 3.00 10.31; B97 9.85 6.19 12.19; H98 11.26 4.31 12.14; H99 10.70 7.26 12.32; H100 9.86 5.72 13.29"}, "notes_on_the_results": {"doubts": ["The program warned of the electronic state or energy of the lowest product (changed order).", "The program warned of the electronic state or energy of the path's start (changed order, density in vacuum, unconfirmed state).", "The program warned of the electronic state or energy of the saddle (changed order, density in vacuum, unconfirmed state).", "The single point of the path's end has a force of 0.13 eV/Å, where the run that made its structure had 0.02.", "The program warned of the electronic state or energy of the path's end (changed order, density in vacuum, unconfirmed state)."]}, "run_times": ["search for the step's paths with the learned potential PET-MAD and D3(BJ) (100 atoms): 2,633 s on 16 vCPUs (AMD EPYC).", "first guesses at the step's saddles with the learned potential PET-MAD and D3(BJ) (100 atoms): 207 s on 16 vCPUs (AMD EPYC).", "searches for saddles and their ends with a learned potential, and not DFT, 3 runs (100 atoms): 15 to 127 s each on one shared H100.", "turning groups about their bonds, with no energies: 2 s on 4 vCPUs (Intel Xeon).", "relaxations with a learned potential, and not DFT, 2 runs (100 atoms): 20 to 40 s each on one shared H100.", "checks of the proposed structures with the learned potential PET-MAD and D3(BJ), 2 runs (100 atoms): 38 to 317 s each on 8 vCPUs (AMD EPYC, Intel Xeon).", "r²SCAN+rVV10 relaxation in our DFT code, with the learned potential PET-MAD choosing the steps (96 atoms): 657 s on 16 vCPUs (AMD EPYC).", "r²SCAN+rVV10 single point in our DFT code, with a search for lower electronic states (96 atoms): 8,060 s on 16 vCPUs (AMD EPYC).", "r²SCAN+rVV10 relaxation of a molecule in our DFT code, with the learned potential PET-MAD choosing the steps (4 atoms): 14 s on 8 vCPUs (AMD EPYC).", "r²SCAN+rVV10 single point of a molecule in our DFT code, with a search for lower electronic states (4 atoms): 16 s on 8 vCPUs (AMD EPYC).", "r²SCAN+rVV10 search for saddles and their ends in our DFT code, with the learned potential PET-MAD choosing the steps (100 atoms): 36,068 s on 32 vCPUs (AMD EPYC).", "r²SCAN+rVV10 single point in our DFT code, with a search for lower electronic states, 11 runs (100 atoms): 1,827 to 4,419 s each on 32 vCPUs (AMD EPYC, Intel Xeon).", "r²SCAN+rVV10 relaxation in our DFT code, with the learned potential PET-MAD choosing the steps, 8 runs (100 atoms): 4,300 to 7,127 s each on 32 vCPUs (AMD EPYC, Intel Xeon).", "search for the lowest product with the learned potential PET-MAD and D3(BJ) (100 atoms): 222 s on 16 vCPUs (Intel Xeon).", "rev-vdW-DF2 single point in our DFT code, with a search for lower electronic states, 2 runs (96 to 100 atoms): 299 to 357 s each on 32 vCPUs (AMD EPYC).", "RPBE single point in our DFT code, with a search for lower electronic states, 2 runs (96 to 100 atoms): 418 to 831 s each on 32 vCPUs (AMD EPYC).", "rev-vdW-DF2 single point of a molecule in our DFT code, with a search for lower electronic states (4 atoms): 22 s on 8 vCPUs (AMD EPYC 9755).", "RPBE single point of a molecule in our DFT code, with a search for lower electronic states (4 atoms): 10 s on 8 vCPUs (AMD EPYC 9755).", "rev-vdW-DF2 single points on 3 structures in our DFT code, with a search for lower electronic states (100 atoms): 1,812 s on 32 vCPUs (AMD EPYC 9755).", "RPBE single points on 3 structures in our DFT code, with a search for lower electronic states (100 atoms): 6,469 s on 32 vCPUs (Intel Xeon).", "r²SCAN+rVV10 force constants by finite differences in our DFT code, 3 runs (100 atoms): 6,385 to 16,365 s each on 32 vCPUs (AMD EPYC, Intel Xeon).", "r²SCAN+rVV10 force constants by finite differences in our DFT code (4 atoms): 91 s on 8 vCPUs (AMD EPYC 9755).", "r²SCAN+rVV10 force constants by finite differences in our DFT code (96 atoms): 8,689 s on 16 vCPUs (Intel Xeon)."]}